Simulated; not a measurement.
{"material": "CoPt₃ on ZnO(000-1)", "family": "contacts to zinc oxide and gallium oxide", "design": {"semiconductor": "ZnO", "face": "(000-1)", "contact": "CoPt3"}, "name": "CoPt₃ on ZnO(000-1)", "semiconductor": "ZnO", "semiconductor_face": "(000-1)", "contact": "CoPt3", "contact_structure": "relaxed from COD 1524398", "contact_space_group": "Pm-3m", "spin": "collinear, started from parallel moments", "terminating_element": null, "segregated_element": null, "method": "Periodic cells of alternating semiconductor and contact, each with two interfaces and its own orientation of the contact, which takes the strain. The learned potential PET-MAD chose each cell's endings and arrangement. Our DFT code then relaxed all but the semiconductor's middle in r²SCAN (PAW, 480 eV). A barrier joins r²SCAN's Fermi level to the bulk's HSE06 band edges through the electrostatic potential in that middle, with spin–orbit coupling in the valence edge. It is the named face's, and the interface energy is the mean of that face's and the opposite one's. The interface energy is against the bulk semiconductor and the strained contact, whose strain energy is r²SCAN's, at the chemical potentials given, which are in the middle of any range that is left free, and against the pure element for any added atoms. What any stress in that crystal adds to their difference is taken out. The comparison with measurements doesn't test that strain energy. The interface energy with no reservoir has each cell at the potentials that favour it least, of those that the two crystals allow. A relaxation has settled once its forces are under 0.12 eV/Å and the next step promises under 0.03 eV, or once they are under 0.35 eV/Å and two steps have gained under 0.03 eV.", "check_against_measurements": {"summary": "This method failed its comparison with measurements on such contacts. Against published electron barriers of 28 contacts on ZnO and β-Ga₂O₃, it was 0.57 eV off (root mean square), and 0.28 eV too low on average. The difference between two contacts was 0.75 eV off, which is worse than the 0.25 eV of predicting none, as it makes barriers vary with the metal far more than measured ones do. Compounds and interface energies are unchecked. That comparison came before the search was made to favour stoichiometric faces, and a rerun of most of its cases was still worse than predicting none. The calculated gaps of ZnO and β-Ga₂O₃ are only 2.50 and 4.19 eV, against a measured 3.35 (as quoted in Allen's thesis, University of Canterbury, 2008) and 4.88 (as quoted by Mock et al., Physical Review B 96, 245205, 2017), so hole barriers are probably too low. So these values are this method's, and aren't known to be a real contact's.", "properties": {}}, "notes": ["with one cell, the barrier is that of the arrangement found, and another search could give a different one", "on this polar face the barrier is rough, as the potential's slope in the semiconductor's middle is followed in a straight line to the face", "every interface is clean and at 0 K; the search lets the outer 3 to 4 Å of each crystal mix, which for a reactive metal can take up most or all of the contact, as that may be only 11 Å thick", "the search is short and can miss the lowest arrangement, and the barriers have no image lowering or band bending", "the k-mesh is shifted to leave out the zone's centre, so states at a band's very edge aren't sampled; a negative barrier means that the Fermi level lies in the band, and its size is rough", "VASP supplied the band edges' small steps from the k-mesh to the true extrema, and the spin–orbit shift", "in choosing the cells, any more or less O than a stoichiometric face has was priced at whichever end of the semiconductor's range of chemical potentials favours it least", "the search could add or remove outer atoms, so the element that meets the contact needn't be the one that usually ends this face"], "electron_barrier_eV": 0.45, "hole_barrier_eV": 2.05, "hse06_band_gap_eV": 2.5, "interface_energy_J_per_m2": 1.61, "interface_energy_with_no_reservoir_J_per_m2": 1.71, "values_are": "means over the cells", "cells_without_a_result": 0, "barrier_standard_error_eV": 0.27, "barrier_standard_error_is": "from the 0.27 eV by which such a contact's cells usually scatter", "chemical_potentials_against_the_elements_eV": {"Zn": -1.64, "O": -1.64, "Co": -0.28, "Pt": -0.09}, "cells": [{"contact_face": "(100)", "contact_strains_percent": [2.5, -1.4], "area_angstrom2": 45.4, "formula": "Co9O45Pt33Zn45", "electron_barrier_eV": 0.45, "hole_barrier_eV": 2.05, "interface_energy_J_per_m2": 1.61, "rough_electron_barrier_at_the_opposite_face_eV": 0.9, "k_mesh": [6, 4, 1], "largest_force_eV_per_angstrom": 0.059, "relaxation_settled": true, "thickest_mixed_layer_angstrom": 0.0, "contact_atoms": 42, "contact_atoms_over_3.6_angstrom_from_the_semiconductors": 30, "structure_from_the_learned_potential": {"lattice_angstrom": [[4.858, 2.805, 0.0], [-6.478, 5.61, 0.0], [1.882, -2.065, 37.118]], "species": ["Pt", "Pt", "Co", "Pt", "Co", "Co", "Pt", "Pt", "Pt", "Pt", "Pt", "Pt", "Zn", "Zn", "Zn", "Zn", "Zn", "O", "O", "O", "O", "O", "Zn", "Zn", "Zn", "Zn", "Zn", "O", "O", "O", "O", "O", "Zn", "Zn", "Zn", "Zn", "Zn", "O", "O", "O", "O", "O", "Zn", "Zn", "Zn", "Zn", "Zn", "O", "O", "O", "O", "O", "Zn", "Zn", "Zn", "Zn", "Zn", "O", "O", "O", "O", "O", "Zn", "Zn", "Zn", "Zn", "Zn", "O", "O", "O", "O", "O", "Zn", "Zn", "Zn", "Zn", "Zn", "O", "O", "O", "O", "O", "Zn", "Zn", "Zn", "Zn", "Zn", "O", "O", "O", "O", "O", "Zn", "Zn", "Zn", "O", "Zn", "Zn", "O", "O", "O", "O", "Pt", "Pt", "Pt", "Pt", "Pt", "Pt", "Pt", "Pt", "Pt", "Co", "Co", "Co", "Pt", "Pt", "Pt", "Pt", "Pt", "Pt", "Co", "Co", "Co", "Pt", "Pt", "Pt", "Pt", "Pt", "Pt", "Pt", "Pt", "Pt"], "cartesian_positions_angstrom": [[-3.604, 6.024, -14.907], [0.184, 5.078, -14.907], [1.526, 2.744, -14.909], [-0.932, 1.329, -14.889], [-2.262, 3.677, -14.886], [-1.18, 7.417, -14.882], [-4.166, 4.154, -13.052], [-1.718, 5.524, -13.052], [-0.38, 3.192, -13.061], [0.959, 0.867, -13.061], [2.031, 4.607, -13.003], [3.387, 2.25, -13.002], [1.626, 2.815, -10.901], [-3.25, 5.648, -10.863], [0.019, 5.592, -10.857], [-1.631, 2.816, -10.759], [-1.624, 8.41, -10.758], [1.628, 0.961, -10.12], [0.02, 3.746, -10.119], [-3.244, 3.768, -10.121], [-1.605, 6.539, -10.12], [3.232, 3.745, -10.1], [1.625, 0.948, -8.139], [0.009, 3.746, -8.138], [-3.243, 3.754, -8.142], [-1.615, 6.543, -8.141], [3.233, 3.743, -8.125], [-6.472, 5.614, -7.519], [-1.619, 2.817, -7.518], [0.005, 5.615, -7.511], [-3.237, 5.621, -7.51], [1.618, 2.81, -7.5], [-3.238, 5.613, -5.534], [-1.62, 2.809, -5.54], [0.0, 5.613, -5.534], [0.001, 0.002, -5.54], [1.619, 2.807, -5.525], [1.619, 0.937, -4.904], [-3.238, 3.744, -4.906], [-1.619, 6.549, -4.906], [3.241, 3.745, -4.907], [-0.002, 3.744, -4.905], [1.619, 0.935, -2.929], [-3.239, 3.74, -2.929], [-1.619, 6.545, -2.929], [3.239, 3.74, -2.929], [0.0, 3.74, -2.929], [-3.239, 5.61, -2.296], [-1.619, 2.805, -2.296], [0.0, 5.61, -2.296], [0.0, 0.0, -2.296], [1.619, 2.805, -2.296], [-3.239, 5.61, -0.316], [-1.619, 2.805, -0.316], [0.0, 5.61, -0.316], [0.0, 0.0, -0.316], [1.619, 2.805, -0.316], [1.619, 0.935, 0.316], [-3.239, 3.74, 0.316], [-1.619, 6.545, 0.316], [3.239, 3.74, 0.316], [0.0, 3.74, 0.316], [1.619, 0.935, 2.296], [-3.239, 3.74, 2.296], [-1.619, 6.545, 2.296], [3.239, 3.74, 2.296], [0.0, 3.74, 2.296], [-3.239, 5.61, 2.929], [-1.619, 2.805, 2.929], [0.0, 5.61, 2.929], [0.0, 0.0, 2.929], [1.619, 2.805, 2.929], [-3.243, 5.609, 4.906], [-1.621, 2.796, 4.903], [-0.003, 5.605, 4.906], [-0.007, 0.0, 4.902], [1.622, 2.804, 4.91], [1.613, 0.932, 5.534], [-3.239, 3.737, 5.526], [-1.622, 6.546, 5.53], [3.239, 3.739, 5.553], [-0.004, 3.735, 5.531], [-4.884, 6.534, 7.509], [-0.014, 3.721, 7.504], [-1.616, 6.552, 7.502], [-3.231, 3.737, 7.498], [3.246, 3.739, 7.534], [1.613, 2.798, 8.123], [0.004, 5.6, 8.112], [-3.244, 5.616, 8.111], [-1.624, 8.4, 8.189], [-1.63, 2.808, 8.174], [-3.235, 5.654, 10.067], [0.046, 5.581, 10.068], [1.662, 2.82, 10.093], [3.23, 3.745, 10.718], [-1.64, 8.387, 10.191], [-1.644, 2.806, 10.169], [0.018, 3.716, 10.67], [1.612, 0.948, 10.672], [-3.27, 3.803, 10.684], [-1.576, 6.473, 10.694], [-1.391, 5.785, 12.731], [-3.753, 4.265, 12.727], [0.186, 3.539, 12.76], [1.563, 1.144, 12.766], [-2.223, 2.081, 12.957], [3.962, 2.575, 12.989], [-5.416, 4.87, 14.678], [-1.697, 4.02, 14.671], [1.958, 2.965, 14.71], [-0.344, 1.63, 14.736], [-3.085, 6.297, 14.726], [0.716, 5.337, 14.72], [-1.174, 5.831, 16.57], [-2.254, 2.081, 16.561], [1.515, 1.138, 16.601], [3.949, 2.554, 16.558], [-3.596, 4.418, 16.572], [0.157, 3.487, 16.602], [-3.064, 6.292, 18.452], [0.716, 5.36, 18.455], [-0.389, 1.602, 18.444], [-5.494, 4.884, 18.459], [-1.723, 3.96, 18.463], [2.052, 3.014, 18.466], [-1.177, 5.825, 20.339], [-2.257, 2.085, 20.336], [1.513, 1.144, 20.346], [3.949, 2.551, 20.333], [-3.615, 4.421, 20.346], [0.171, 3.487, 20.344]]}, "structure_relaxed_in_r2scan": {"lattice_angstrom": [[4.858, 2.805, 0.0], [-6.478, 5.61, 0.0], [1.879, -2.088, 37.37]], "species": ["Pt", "Pt", "Co", "Pt", "Co", "Co", "Pt", "Pt", "Pt", "Pt", "Pt", "Pt", "Zn", "Zn", "Zn", "Zn", "Zn", "O", "O", "O", "O", "O", "Zn", "Zn", "Zn", "Zn", "Zn", "O", "O", "O", "O", "O", "Zn", "Zn", "Zn", "Zn", "Zn", "O", "O", "O", "O", "O", "Zn", "Zn", "Zn", "Zn", "Zn", "O", "O", "O", "O", "O", "Zn", "Zn", "Zn", "Zn", "Zn", "O", "O", "O", "O", "O", "Zn", "Zn", "Zn", "Zn", "Zn", "O", "O", "O", "O", "O", "Zn", "Zn", "Zn", "Zn", "Zn", "O", "O", "O", "O", "O", "Zn", "Zn", "Zn", "Zn", "Zn", "O", "O", "O", "O", "O", "Zn", "Zn", "Zn", "O", "Zn", "Zn", "O", "O", "O", "O", "Pt", "Pt", "Pt", "Pt", "Pt", "Pt", "Pt", "Pt", "Pt", "Co", "Co", "Co", "Pt", "Pt", "Pt", "Pt", "Pt", "Pt", "Co", "Co", "Co", "Pt", "Pt", "Pt", "Pt", "Pt", "Pt", "Pt", "Pt", "Pt"], "cartesian_positions_angstrom": [[-3.606, 6.023, -14.949], [0.187, 5.078, -14.946], [1.523, 2.745, -14.915], [-0.928, 1.329, -14.924], [-2.258, 3.674, -14.905], [-1.178, 7.418, -14.904], [-4.157, 4.155, -13.059], [-1.714, 5.532, -13.073], [-0.383, 3.194, -13.057], [0.96, 0.864, -13.063], [2.027, 4.603, -13.012], [3.383, 2.248, -13.009], [1.638, 2.818, -10.893], [-3.246, 5.638, -10.885], [0.015, 5.593, -10.88], [-1.632, 2.8, -10.759], [-1.633, 8.413, -10.758], [1.629, 0.956, -10.124], [0.02, 3.742, -10.123], [-3.24, 3.762, -10.119], [-1.606, 6.54, -10.119], [3.232, 3.74, -10.073], [1.624, 0.945, -8.149], [0.008, 3.743, -8.149], [-3.246, 3.752, -8.15], [-1.616, 6.537, -8.15], [3.232, 3.739, -8.11], [-6.47, 5.607, -7.515], [-1.621, 2.817, -7.515], [0.004, 5.61, -7.51], [-3.24, 5.617, -7.51], [1.612, 2.804, -7.495], [-3.239, 5.612, -5.536], [-1.62, 2.81, -5.538], [0.0, 5.612, -5.536], [0.003, -0.0, -5.538], [1.617, 2.805, -5.523], [1.619, 0.934, -4.902], [-3.239, 3.742, -4.904], [-1.619, 6.546, -4.904], [3.241, 3.743, -4.907], [-0.002, 3.743, -4.902], [1.619, 0.935, -2.929], [-3.239, 3.74, -2.929], [-1.619, 6.545, -2.929], [3.239, 3.74, -2.929], [0.0, 3.74, -2.929], [-3.239, 5.61, -2.296], [-1.619, 2.805, -2.296], [0.0, 5.61, -2.296], [0.0, 0.0, -2.296], [1.619, 2.805, -2.296], [-3.239, 5.61, -0.316], [-1.619, 2.805, -0.316], [0.0, 5.61, -0.316], [0.0, 0.0, -0.316], [1.619, 2.805, -0.316], [1.619, 0.935, 0.316], [-3.239, 3.74, 0.316], [-1.619, 6.545, 0.316], [3.239, 3.74, 0.316], [0.0, 3.74, 0.316], [1.619, 0.935, 2.296], [-3.239, 3.74, 2.296], [-1.619, 6.545, 2.296], [3.239, 3.74, 2.296], [0.0, 3.74, 2.296], [-3.239, 5.61, 2.929], [-1.619, 2.805, 2.929], [0.0, 5.61, 2.929], [0.0, 0.0, 2.929], [1.619, 2.805, 2.929], [-3.24, 5.618, 4.904], [-1.621, 2.804, 4.9], [-0.002, 5.615, 4.902], [-0.005, 0.007, 4.899], [1.624, 2.81, 4.908], [1.614, 0.937, 5.534], [-3.238, 3.746, 5.526], [-1.62, 6.553, 5.534], [3.242, 3.745, 5.549], [-0.003, 3.743, 5.524], [-4.882, 6.543, 7.508], [-0.01, 3.741, 7.495], [-1.616, 6.567, 7.506], [-3.231, 3.753, 7.496], [3.25, 3.753, 7.53], [1.615, 2.81, 8.107], [0.006, 5.615, 8.112], [-3.241, 5.628, 8.115], [-1.624, 8.415, 8.195], [-1.626, 2.823, 8.159], [-3.231, 5.666, 10.081], [0.04, 5.606, 10.078], [1.649, 2.832, 10.077], [3.21, 3.773, 10.713], [-1.646, 8.412, 10.202], [-1.636, 2.836, 10.151], [0.02, 3.738, 10.678], [1.614, 0.967, 10.679], [-3.267, 3.812, 10.696], [-1.581, 6.499, 10.714], [-1.303, 5.782, 12.78], [-3.689, 4.305, 12.778], [0.19, 3.505, 12.797], [1.542, 1.124, 12.795], [-2.209, 2.057, 12.918], [3.961, 2.543, 12.996], [-5.417, 4.87, 14.762], [-1.691, 3.975, 14.75], [1.958, 2.946, 14.782], [-0.351, 1.612, 14.692], [-3.096, 6.241, 14.684], [0.69, 5.325, 14.672], [-1.177, 5.815, 16.658], [-2.262, 2.054, 16.631], [1.512, 1.114, 16.696], [3.944, 2.529, 16.622], [-3.59, 4.393, 16.664], [0.15, 3.465, 16.69], [-3.068, 6.269, 18.59], [0.712, 5.335, 18.587], [-0.386, 1.586, 18.597], [-5.502, 4.862, 18.585], [-1.727, 3.931, 18.591], [2.051, 2.99, 18.584], [-1.187, 5.8, 20.505], [-2.263, 2.058, 20.499], [1.513, 1.12, 20.514], [3.945, 2.526, 20.502], [-3.621, 4.391, 20.513], [0.168, 3.464, 20.511]]}}], "notes_on_the_results": {"notes": ["the search could add or remove atoms at the chemical potentials given, as if from a reservoir, and the interface energy includes what that gained; had the two crystals been their only source, with pure elements left over, the same cells would give 1.71 J/m², or less if those elements reacted in turn", "the learned potential has no spin; in r²SCAN the moments were started parallel, and some may have turned over; no other start was tried, though another order may lie lower, and the real crystal may be antiferromagnetic or nonmagnetic"]}, "run_times": ["structure search with the learned potential PET-MAD, 2 runs (82 to 132 atoms): 294 to 486 s each on 16 vCPUs (AMD EPYC).", "r²SCAN relaxation in our DFT code (132 atoms): 1,258 s on 16 vCPUs (Intel Xeon).", "r²SCAN single point in our DFT code (132 atoms): 11,863 s on 16 vCPUs (Intel Xeon).", "r²SCAN relaxation of the bulk contact, strained and unstrained, in our DFT code (4 atoms): 62 s on 4 vCPUs (AMD EPYC)."]}